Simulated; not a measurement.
{"material": "amorphous Al₆₃Si₃₇ oxide", "family": "silicate glasses and oxynitrides", "design": {"base": "Al", "second": "Si", "second_percent": 37, "third": null, "third_percent": 0, "fourth": null, "fourth_percent": 0, "nitrogen": 0}, "nominal_atomic_percent": {"Al": 23.46, "O": 62.76, "Si": 13.78}, "method": "The learned potential PET-MAD-S 1.6 cooled 6 melts of about 102 atoms (starting temperature 3500 to 4200 K) at 77 to 91 K/ps, with its pressure corrected to DFT's, to 45% of their starting temperature, and then to 300 K in a few ps. r²SCAN+rVV10 then relaxed each glass's atoms and volume at 0 K. Springs kept the hot anions from pairing. So fast a quench leaves more disorder than a real glass has, and the composition may really crystallise or unmix. VASP then calculated the cells in r²SCAN+rVV10 at one k-point, without spin. A cell counts as relaxed if no force is over 0.15 eV/Å. A learned potential proposes how the ions follow a strain or a field, and directions in which it slides are pinned. That can leave one cell's modulus a fifth too high. The moduli are Voigt's averages, an upper bound. Neighbours are counted within 1.32 times the cation's usual distance to its three nearest anions, and their means are over the cations. The mean bond length averages each kind of bond's median. The formation energy is from the elements' crystals and molecules, whose runs had their own cutoff and k-meshes, with no correction. The electrons' responses are plain r²SCAN's. The spectrum is of independent electrons on a finer mesh, with the empty bands raised by HSE06's shift. Tauc's line is fitted where α is 30,000 to 200,000 per cm, and no gap is given where it ends well below the cells' lowest transitions. The index is at 633 nm, from ε∞ in a finite field, with that spectrum's dispersion.", "check_against_measurements": {"summary": "Against measurements on dense films and bulk glasses of oxides and oxynitrides, this method's mean error, and its root-mean-square error in a change, were: density 1% low and 5% (45 cases); Young's modulus 18% low and 21% (29 cases); index 1% high and 3% (34 cases); dielectric constant κ 3% low and 37% (76 cases); Tauc gap 13% low and 23% (31 cases, and 1 with no value). Over amorphous materials of all sorts, they were 1% high and 2% for 50 bond lengths, and 1% high and 13% for 53 coordination numbers. No formation energy or thermal conductivity was compared.", "properties": {"density": {"bar": "met", "least_change_taken_as_resolved": "12%"}, "Young's modulus": {"bar": "missed, with an error in a change of 21% (23% among films), against a bar of 11% and 64% for predicting no change", "least_change_taken_as_resolved": "26%"}, "refractive index": {"bar": "missed, with an error in a change of 4.1% among films, against a bar of 3.5% and 19% for predicting no change", "least_change_taken_as_resolved": "7%"}, "dielectric constant κ": {"bar": "missed, with an error in a change of 37% (45% among films), against a bar of 15% and 90% for predicting no change", "least_change_taken_as_resolved": "45%"}, "Tauc gap": {"bar": "missed, with an error in a change of 23%, against a bar of 9% and 39% for predicting no change", "least_change_taken_as_resolved": "26%"}, "mean bond length": {"bar": "missed, with an error in a change of 2.7% among films, against a bar of 2% and 22% for predicting no change", "least_change_taken_as_resolved": "4%"}, "mean coordination number": {"bar": "missed, with an error in a change of 13% (15% among films), against a bar of 10% and 69% for predicting no change", "least_change_taken_as_resolved": "17%"}}}, "density_g_per_cm3": {"mean": 2.808, "standard_error": 0.052, "cells": 6}, "youngs_modulus_gpa": {"mean": 107.37, "standard_error": 8.196, "cells": 6}, "refractive_index": {"mean": 1.607, "standard_error": 0.008, "cells": 4}, "static_dielectric_constant": {"mean": 6.733, "standard_error": 0.102, "cells": 4}, "tauc_gap_ev": {"mean": 6.09, "standard_error": 0.061, "cells": 4}, "mean_coordination": {"mean": 4.281, "standard_error": 0.049, "cells": 6}, "mean_bond_length_angstrom": {"mean": 1.74, "standard_error": 0.005, "cells": 6}, "formation_energy_ev_per_atom": {"mean": -3.089, "standard_error": 0.007, "cells": 6}, "reuss_lower_bound_on_youngs_modulus_gpa": 83.302, "neighbours": {"Al": {"O": {"number": 4.431, "median_distance_angstrom": 1.802}}, "O": {"Al": {"number": 1.661, "median_distance_angstrom": 1.802}, "Si": {"number": 0.88, "median_distance_angstrom": 1.623}}, "Si": {"O": {"number": 4.024, "median_distance_angstrom": 1.623}}}, "spectrum": {"note": "Near and below the gap it includes the defect states that so fast a quench leaves.", "photon_energy_ev": [5.1, 5.6, 6.1, 6.6, 7.1, 7.6, 8.1, 8.6, 9.1], "epsilon_2": [0.0, 0.003, 0.016, 0.063, 0.152, 0.321, 0.49, 0.673, 0.897]}, "notes_on_the_results": {"remarks": ["HSE06's highest filled and lowest empty levels at Γ, which may be a defect's, lie 5.53, 5.56, 5.67, 5.80 eV apart in the cells. It puts the six levels on each side of the gap 1.13 eV further apart, on average, than r²SCAN does.", "Tauc's line is fitted to the cells' mean r²SCAN spectrum of independent electrons, raised by that much, where α is 30,000 to 200,000 cm⁻¹. α first reaches 10,000 cm⁻¹ at 6.55 eV and 100,000 cm⁻¹ at 8.05 eV.", "The cells' own indices are 1.630, 1.600, 1.591, 1.607, and those cells' mean density is 2.850 g/cm³."]}, "run_times": ["melt and quench on the learned potential PET-MAD-S 1.6 (with VASP's single points, to correct its pressure), 6 runs (102 atoms): 2,758 to 7,194 s each on 4 vCPUs (AMD EPYC, Intel Xeon).", "r²SCAN+rVV10 relaxation in VASP, 6 runs (102 atoms): 183 to 449 s each on 16 vCPUs (AMD EPYC, Intel Xeon).", "r²SCAN response to a field in VASP, 4 runs (102 atoms): 922 to 1,826 s each on 16 vCPUs (AMD EPYC).", "r²SCAN+rVV10 force constants in VASP, 4 runs (102 atoms): 426 to 486 s each on 16 vCPUs (AMD EPYC, Intel Xeon).", "r²SCAN+rVV10 elastic constants in VASP, 6 runs (102 atoms): 752 to 1,011 s each on 16 vCPUs (AMD EPYC).", "HSE06 levels in VASP, 4 runs (102 atoms): 116 to 125 s each on 16 vCPUs (AMD EPYC).", "r²SCAN optical spectrum in VASP, 4 runs (102 atoms): 314 to 510 s each on 16 vCPUs (AMD EPYC, Intel Xeon)."]}